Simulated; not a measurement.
{"material": "Zr(0001) on SnO₂(110) (rutile structure)", "family": "metal films on ceramics with which they would react", "design": {"metal": "Zr(0001)", "substrate": "SnO2(110)"}, "interface": "Zr(0001) on SnO₂(110) (rutile structure)", "metal_structure": "hcp", "model": "A clean film on a clean face, at 0 K. It is strained to a common cell with at least six of its atoms to a layer, and never to a smaller one or a multiple of that, even where the two lattices match, so it usually meets the face at many different sites. The work of adhesion is the work to part them, or twice the metal's surface energy if that is less. The contact angle follows from it by the Young–Dupré equation.", "method": "r²SCAN+rVV10 with PAW at 450 eV, in the DFT code. The learned potential PET-MAD searched for the face's reconstruction and the film's placing, and DFT relaxed the lowest that it found, with the ceramic's lower half held and the film's outer layers rigid. There is no dipole correction. Each material's crystal and surface energy, and an insulator's band edges, were calculated once beforehand, and aren't among this design's timed runs.", "check_against_measurements": {"summary": "This method failed its check. On 45 pairs that would react, changes in the work of adhesion were 1.3 J/m² from those of liquid drops, mostly read at second hand, where 0.45 was allowed and predicting none gives 0.94. Under half of the large changes had the right sign. The drops' works were divided by 0.78, for temperature. A real drop lies on the products of its reaction, while this film lies on the unreacted crystal. The angle was not scored, and the height and any barrier are unchecked.", "properties": {}}, "warnings": ["A barrier below about 1 eV may be no barrier at all, since r²SCAN's Fermi level stops near its own conduction edge, which lies up to 0.8 eV below HSE06's."], "caution": "Some of these results are doubtful; see the notes after them.", "work_of_adhesion_J_per_m2": 3.34, "work_to_part_J_per_m2": 3.34, "work_to_part_before_sides_relax_J_per_m2": 5.77, "work_to_part_by_PET_MAD_J_per_m2": 2.97, "given_back_as_sides_relax_J_per_m2": {"film": 0.22, "ceramic": 2.2}, "contact_angle_degrees": 44, "metal_surface_energy_J_per_m2": 1.95, "ceramic_surface_energy_mean_of_both_faces_J_per_m2": 1.61, "first_layer_above_highest_ceramic_atom_angstrom": 1.28, "first_layer_to_nearest_ceramic_atom": {"Zr–O": {"least_angstrom": 2.01, "mean_angstrom": 2.57, "film_atoms": 12, "film_atoms_near_the_least": 9, "near_means_within_angstrom": 0.35}, "Zr–Sn": {"least_angstrom": 3.15, "mean_angstrom": 3.24, "film_atoms": 12, "film_atoms_near_the_least": 12, "near_means_within_angstrom": 0.35}}, "in_the_top_angstrom_of_a_cell_of_the_bare_face": "1 O", "area_angstrom2": 107.3, "film_principal_strains": [0.0379, -0.0485], "angle_as_laid_between_film_shortest_in_plane_bond_and_face_shortest_repeat_degrees": 32.2, "k_mesh": [4, 2, 1], "electron_barrier_with_HSE06_edges_eV": -0.83, "ceramic_HSE06_gap_on_its_mesh_eV": 2.92, "barrier_range_over_the_middle_atoms_eV": 1.61, "barrier_definition": "The bulk's HSE06 conduction edge, lined up on the electrostatic potential at the slab's middle atoms, less the slab's r²SCAN+rVV10 Fermi level. The range is the span of those atoms' line-ups. That span is between single sites of a thin, relaxed slab, and isn't the mean's error. In 173 test designs the innermost atoms alone moved the mean by at most about 0.25 eV.", "bulk_HSE06_and_r2SCAN_edges_seconds_on_16_CPUs": 33, "structure_relaxed_by_PET_MAD": {"cell_angstrom": [[-6.712, 0.0, 0.0], [0.0, -15.987, 0.0], [0.0, 0.0, 29.821]], "elements": ["O", "O", "O", "O", "O", "Sn", "Sn", "Sn", "Sn", "Sn", "Sn", "Sn", "Sn", "Sn", "Sn", "O", "O", "O", "O", "O", "O", "O", "O", "O", "O", "O", "O", "O", "O", "O", "O", "O", "O", "O", "O", "Sn", "Sn", "Sn", "Sn", "Sn", "Sn", "Sn", "Sn", "Sn", "Sn", "O", "O", "O", "O", "O", "O", "O", "O", "O", "O", "O", "O", "O", "O", "O", "O", "O", "O", "O", "O", "Sn", "Sn", "Sn", "Sn", "Sn", "Sn", "Sn", "Sn", "Sn", "Sn", "O", "O", "O", "O", "O", "O", "O", "O", "O", "O", "O", "O", "O", "O", "O", "Zr", "Zr", "Zr", "Zr", "Zr", "Zr", "Zr", "Zr", "Zr", "Zr", "Zr", "Zr", "Zr", "Zr", "Zr", "Zr", "Zr", "Zr", "Zr", "Zr", "Zr", "Zr", "Zr", "Zr", "Zr", "Zr", "Zr", "Zr", "Zr", "Zr", "Zr", "Zr", "Zr", "Zr", "Zr", "Zr", "Zr", "Zr", "Zr", "Zr", "Zr", "Zr", "Zr", "Zr", "Zr", "Zr", "Zr", "Zr"], "positions_angstrom": [[-3.357, -12.79, 5.5], [-3.357, -9.592, 5.5], [-3.357, -6.395, 5.5], [-3.357, -3.197, 5.5], [-3.357, 0.0, 5.5], [-0.0, -12.79, 6.886], [-0.0, -9.592, 6.886], [-0.0, -6.395, 6.886], [-0.0, -3.198, 6.886], [-0.0, -0.0, 6.886], [-3.356, -11.191, 6.672], [-3.356, -7.994, 6.672], [-3.356, -4.796, 6.672], [-3.356, -1.599, 6.672], [-3.356, -14.388, 6.672], [-5.468, -11.191, 6.657], [-5.468, -7.994, 6.657], [-5.468, -4.796, 6.657], [-5.468, -1.599, 6.657], [-5.468, -14.389, 6.657], [-1.244, -11.191, 6.657], [-1.244, -7.994, 6.657], [-1.244, -4.796, 6.657], [-1.244, -1.599, 6.657], [-1.244, -14.389, 6.657], [-3.355, -12.79, 8.12], [-3.355, -9.592, 8.12], [-3.355, -6.395, 8.12], [-3.355, -3.198, 8.12], [-3.355, -0.0, 8.12], [-0.0, -12.79, 8.879], [-0.0, -9.592, 8.879], [-0.0, -6.395, 8.879], [-0.0, -3.197, 8.879], [-0.0, 0.0, 8.879], [-3.356, -12.79, 10.178], [-3.356, -9.592, 10.178], [-3.356, -6.395, 10.178], [-3.356, -3.197, 10.178], [-3.356, 0.0, 10.178], [0.0, -11.191, 10.178], [0.0, -7.994, 10.178], [0.0, -4.796, 10.178], [0.0, -1.599, 10.178], [0.0, -14.388, 10.178], [-2.052, -11.191, 10.178], [-2.052, -7.994, 10.178], [-2.052, -4.796, 10.178], [-2.052, -1.599, 10.178], [-2.052, -14.388, 10.178], [-4.66, -11.191, 10.178], [-4.66, -7.994, 10.178], [-4.66, -4.796, 10.178], [-4.66, -1.599, 10.178], [-4.66, -14.388, 10.178], [-0.02, -12.83, 11.563], [-0.015, -9.544, 11.6], [0.041, -6.397, 11.59], [-0.013, -3.253, 11.601], [-0.018, 0.032, 11.561], [-3.333, -12.773, 12.197], [-3.373, -9.542, 12.236], [-3.272, -6.384, 12.206], [-3.366, -3.2, 12.242], [-3.332, -0.031, 12.18], [-0.006, -12.801, 13.691], [0.021, -9.761, 13.732], [0.04, -6.388, 13.73], [0.032, -3.054, 13.744], [-0.002, -0.023, 13.684], [-3.365, -11.176, 13.404], [-3.352, -7.95, 13.45], [-3.35, -4.795, 13.422], [-3.36, -1.582, 13.455], [-3.367, -14.403, 13.283], [-5.329, -11.296, 13.333], [-5.229, -8.177, 14.093], [-5.266, -4.665, 13.998], [-5.329, -1.533, 13.333], [-5.323, -14.403, 13.672], [-1.4, -11.273, 13.448], [-1.607, -8.447, 14.247], [-1.546, -4.418, 14.172], [-1.386, -1.557, 13.445], [-1.413, -14.404, 13.711], [-3.388, -13.173, 15.058], [-3.456, -10.171, 15.239], [-3.302, -6.339, 14.794], [-3.449, -2.785, 15.232], [-3.387, 0.147, 14.92], [-5.064, -14.468, 16.026], [-8.41, -14.463, 16.028], [-6.767, -17.151, 16.69], [-5.095, -19.729, 16.385], [-10.081, -17.101, 16.655], [-8.418, -19.766, 16.308], [-6.784, -22.463, 16.933], [-5.08, -25.138, 16.347], [-10.138, -22.525, 16.76], [-8.48, -25.141, 16.301], [-6.774, -11.716, 16.708], [-10.093, -11.835, 16.676], [-5.124, -12.286, 19.157], [-8.396, -12.296, 19.184], [-6.764, -14.9, 18.922], [-5.072, -17.638, 19.146], [-10.118, -14.853, 18.905], [-8.43, -17.632, 19.184], [-6.757, -20.233, 19.062], [-5.111, -22.979, 19.258], [-10.115, -20.252, 19.031], [-8.433, -22.973, 19.268], [-6.777, -25.552, 19.083], [-10.133, -25.584, 19.088], [-5.075, -14.219, 21.752], [-8.431, -14.219, 21.752], [-6.753, -16.883, 21.752], [-5.075, -19.548, 21.752], [-10.109, -16.883, 21.752], [-8.431, -19.548, 21.752], [-6.753, -22.212, 21.752], [-5.075, -24.877, 21.752], [-10.109, -22.212, 21.752], [-8.431, -24.877, 21.752], [-6.753, -11.554, 21.752], [-10.109, -11.554, 21.752], [-5.076, -12.442, 24.321], [-8.431, -12.442, 24.321], [-6.753, -15.107, 24.321], [-5.076, -17.772, 24.321], [-10.109, -15.107, 24.321], [-8.431, -17.772, 24.321], [-6.753, -20.436, 24.321], [-5.076, -23.1, 24.321], [-10.109, -20.436, 24.321], [-8.431, -23.1, 24.321], [-6.753, -25.765, 24.321], [-10.109, -25.765, 24.321]]}, "structure_relaxed_by_DFT": {"cell_angstrom": [[-6.712, 0.0, 0.0], [0.0, -15.987, 0.0], [0.0, 0.0, 29.821]], "elements": ["O", "O", "O", "O", "O", "Sn", "Sn", "Sn", "Sn", "Sn", "Sn", "Sn", "Sn", "Sn", "Sn", "O", "O", "O", "O", "O", "O", "O", "O", "O", "O", "O", "O", "O", "O", "O", "O", "O", "O", "O", "O", "Sn", "Sn", "Sn", "Sn", "Sn", "Sn", "Sn", "Sn", "Sn", "Sn", "O", "O", "O", "O", "O", "O", "O", "O", "O", "O", "O", "O", "O", "O", "O", "O", "O", "O", "O", "O", "Sn", "Sn", "Sn", "Sn", "Sn", "Sn", "Sn", "Sn", "Sn", "Sn", "O", "O", "O", "O", "O", "O", "O", "O", "O", "O", "O", "O", "O", "O", "O", "Zr", "Zr", "Zr", "Zr", "Zr", "Zr", "Zr", "Zr", "Zr", "Zr", "Zr", "Zr", "Zr", "Zr", "Zr", "Zr", "Zr", "Zr", "Zr", "Zr", "Zr", "Zr", "Zr", "Zr", "Zr", "Zr", "Zr", "Zr", "Zr", "Zr", "Zr", "Zr", "Zr", "Zr", "Zr", "Zr", "Zr", "Zr", "Zr", "Zr", "Zr", "Zr", "Zr", "Zr", "Zr", "Zr", "Zr", "Zr"], "positions_angstrom": [[-3.357, -12.79, 5.5], [-3.357, -9.592, 5.5], [-3.357, -6.395, 5.5], [-3.357, -3.197, 5.5], [-3.357, 0.0, 5.5], [-0.0, -12.79, 6.886], [-0.0, -9.592, 6.886], [-0.0, -6.395, 6.886], [-0.0, -3.198, 6.886], [-0.0, -0.0, 6.886], [-3.356, -11.191, 6.672], [-3.356, -7.994, 6.672], [-3.356, -4.796, 6.672], [-3.356, -1.599, 6.672], [-3.356, -14.388, 6.672], [-5.468, -11.191, 6.657], [-5.468, -7.994, 6.657], [-5.468, -4.796, 6.657], [-5.468, -1.599, 6.657], [-5.468, -14.389, 6.657], [-1.244, -11.191, 6.657], [-1.244, -7.994, 6.657], [-1.244, -4.796, 6.657], [-1.244, -1.599, 6.657], [-1.244, -14.389, 6.657], [-3.355, -12.79, 8.12], [-3.355, -9.592, 8.12], [-3.355, -6.395, 8.12], [-3.355, -3.198, 8.12], [-3.355, -0.0, 8.12], [-0.0, -12.79, 8.879], [-0.0, -9.592, 8.879], [-0.0, -6.395, 8.879], [-0.0, -3.197, 8.879], [-0.0, 0.0, 8.879], [-3.356, -12.79, 10.178], [-3.356, -9.592, 10.178], [-3.356, -6.395, 10.178], [-3.356, -3.197, 10.178], [-3.356, 0.0, 10.178], [0.0, -11.191, 10.178], [0.0, -7.994, 10.178], [0.0, -4.796, 10.178], [0.0, -1.599, 10.178], [0.0, -14.388, 10.178], [-2.052, -11.191, 10.178], [-2.052, -7.994, 10.178], [-2.052, -4.796, 10.178], [-2.052, -1.599, 10.178], [-2.052, -14.388, 10.178], [-4.66, -11.191, 10.178], [-4.66, -7.994, 10.178], [-4.66, -4.796, 10.178], [-4.66, -1.599, 10.178], [-4.66, -14.388, 10.178], [-0.005, -12.835, 11.542], [-0.004, -9.544, 11.579], [0.005, -6.394, 11.597], [-0.002, -3.236, 11.546], [-0.004, 0.035, 11.54], [-3.353, -12.82, 12.214], [-3.357, -9.467, 12.208], [-3.341, -6.374, 12.21], [-3.353, -3.198, 12.204], [-3.352, 0.003, 12.175], [-0.005, -12.806, 13.709], [0.0, -9.775, 13.682], [0.015, -6.329, 13.832], [0.01, -3.058, 13.661], [0.004, -0.054, 13.685], [-3.361, -11.127, 13.289], [-3.357, -7.908, 13.484], [-3.348, -4.75, 13.408], [-3.359, -1.581, 13.412], [-3.372, -14.422, 13.356], [-5.318, -11.289, 13.295], [-5.175, -8.344, 14.112], [-5.298, -4.637, 13.852], [-5.327, -1.563, 13.283], [-5.336, -14.433, 13.722], [-1.404, -11.283, 13.312], [-1.571, -8.398, 14.162], [-1.406, -4.61, 13.883], [-1.387, -1.566, 13.313], [-1.4, -14.444, 13.726], [-3.374, -13.387, 15.192], [-3.387, -10.26, 15.158], [-3.326, -6.249, 14.78], [-3.366, -3.019, 15.04], [-3.396, -0.001, 14.88], [-4.983, -14.629, 16.177], [-8.382, -14.59, 16.095], [-6.77, -17.296, 16.635], [-5.049, -19.89, 16.299], [-9.91, -17.295, 16.585], [-8.342, -19.961, 16.28], [-6.698, -22.629, 16.977], [-5.01, -25.202, 16.313], [-10.159, -22.669, 16.742], [-8.462, -25.162, 16.303], [-6.752, -11.712, 16.658], [-10.043, -11.846, 16.61], [-5.032, -12.542, 19.043], [-8.399, -12.546, 19.091], [-6.758, -15.125, 18.907], [-4.975, -17.819, 19.024], [-10.044, -15.14, 18.894], [-8.416, -17.868, 19.161], [-6.685, -20.416, 19.015], [-4.982, -23.195, 19.265], [-10.066, -20.455, 18.929], [-8.448, -23.173, 19.212], [-6.73, -25.718, 19.049], [-10.052, -25.797, 19.036], [-5.034, -14.526, 21.691], [-8.39, -14.526, 21.691], [-6.712, -17.19, 21.691], [-5.034, -19.855, 21.691], [-10.068, -17.19, 21.691], [-8.39, -19.855, 21.691], [-6.712, -22.519, 21.691], [-5.034, -25.184, 21.691], [-10.068, -22.519, 21.691], [-8.39, -25.184, 21.691], [-6.712, -11.861, 21.691], [-10.068, -11.861, 21.691], [-5.034, -12.749, 24.26], [-8.39, -12.749, 24.26], [-6.712, -15.414, 24.26], [-5.034, -18.078, 24.26], [-10.068, -15.414, 24.26], [-8.39, -18.078, 24.26], [-6.712, -20.743, 24.26], [-5.034, -23.407, 24.26], [-10.068, -20.743, 24.26], [-8.39, -23.407, 24.26], [-6.712, -26.072, 24.26], [-10.068, -26.072, 24.26]]}, "notes_on_the_results": {"known_limit": "The size of a negative barrier is unsure. Such a value says only that this method finds no barrier, with r²SCAN+rVV10's Fermi level above even HSE06's bulk conduction edge. Electrons can then enter the ceramic and bend its bands over 1 to 3 nm, so the value depends on the depth at which it's read, which here is the middle of a thin slab. On TiO₂ and titanates, and less so on NaTaO₃ and WO₃, a negative value may come more from the line-up than from bending, as it depends on which atoms place the edge. Which atoms place the edge correctly wasn't established.", "warnings": ["The ceramic's top, from which the height is taken, is at its highest O, and 0.34 Å above the bare face's. Of the atoms in its outer 1 Å, 6 of 8 O have risen by 0.19 to 0.46 Å. The rest have kept their heights within 0.1 Å.", "The ceramic itself would cleave for less than the work of adhesion, at 3.21 J/m².", "By PET-MAD's energies of known phases, these two would react, by 1.42 eV an atom. This is their contact before any new phase has grown."]}, "run_times": ["search of a film's placings with PET-MAD (138 atoms): 238 s on 16 vCPUs (Intel Xeon).", "r²SCAN+rVV10 relaxation of a slab, 6 runs (48 to 138 atoms): 135 to 866 s each on 16 vCPUs (AMD EPYC, Intel Xeon).", "r²SCAN+rVV10 levels of a slab (138 atoms): 169 s on 16 vCPUs (Intel Xeon)."]}